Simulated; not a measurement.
{"formula": "NaTl2WF6", "space_group": "C2/m", "property": "magnetic ground state among collinear orders", "method": {"name": "r²SCAN+U (U = 3 eV on W)", "program": "dft", "known_error": "On oxides and halides with a U in our tests, it told rightly whether a magnet has a net moment or is an antiferromagnet in 158 of 184, missed measured ordered moments by 0.3 μB on average, and gave an order to 10 of 11 that really have none. Its competing phases and elements may have used any of our builds. Put on one zero, their energies agreed within 0.13 meV per atom in nine of ten, but about one magnetic run in fifty ended in another state."}, "notes": ["The moments are spins alone, and a site's is that within a sphere whose radius is about 0.4 of its atom's shortest bond. That holds only a third to three quarters of a 4d or 5d ion's spin.", "A label such as F1 counts that element's sites, in the structure's order.", "The values with spin–orbit coupling rest on a further run, with no atom moved and the spins started along c. All the others leave it out.", "The gap in r²SCAN+U may be too narrow, but a U on Mo or W can also open a gap in a crystal that is really a metal.", "The magnetic orders were compared without spin–orbit coupling, which is strong on W, and can change which is lowest."], "caution": "Some of these results are doubtful; see the notes after them.", "structure": {"cell": {"a": 10.566, "b": 6.09, "c": 6.115, "beta": 125.29}, "sites": [["Na", "2a", 0, 0, 0], ["Tl", "4i", 0.251, 0, 0.7516], ["W", "2d", 0, 0.5, 0.5], ["F", "4i", 0.2597, 0, 0.2765], ["F", "8j", 0.0093, 0.261, 0.7508]], "relaxed_in": "r²SCAN+U (U = 3 eV on W)", "starting_structure": "a calculated one from the Alexandria database"}, "values": {"magnetic_order": "ferromagnetic", "kind_of_order_is_decided_in_this_method": false, "net_moment_μB_per_formula_unit": 3.0, "magnetisation_T": 0.22, "site_moments_μB": {"W": 1.5, "F1": 0.04, "F2": 0.04}, "with_spin_orbit": {"sizes_of_spin_moments_μB": {"W": 1.48}, "net_spin_moment_μB_per_formula_unit": 2.96}, "without_it_on_the_same_k_points": {"sizes_of_spin_moments_μB": {"W": 1.5}, "net_spin_moment_μB_per_formula_unit": 3.0}, "list_of_orders": [{"order": "parallel spins", "energy_meV_per_magnetic_atom": 0}, {"order": "spins opposed in half of the W–W pairs at 6.10 Å", "energy_meV_per_magnetic_atom": 0.1}, {"order": "spins opposed in 1/3 of the W–W pairs at 6.10 Å", "energy_meV_per_magnetic_atom": 0.1}, {"order": "spins opposed in 2/3 of the W–W pairs at 6.10 Å", "energy_meV_per_magnetic_atom": 0.2}]}, "ground_state": {"method": "r²SCAN+U", "program": "dft", "energy_above_hull_meV_per_atom": 0}, "notes_on_the_results": {"notes": ["By their coarse meshes of k-points, the list's energies can be several meV off.", "The lowest orders that were compared lie within 1 meV per magnetic atom of each other, so in this method the crystal would order only below about 10 K, if at all, unless other pairs of spins couple more strongly.", "The crystal's relaxation began in space group P2_1/c with 20 atoms in the primitive cell, and ended within 0.03 Å of the higher symmetry of space group C2/m.", "The lowest calculated mixture of competing phases rests on the fitted energy of W, with which that metal's compounds are usually off by 0.1 eV for each of its atoms, and seldom by over 0.3. Alloys and other metal-rich compounds of W are left out in r²SCAN+U, and one of them might lower the mixture.", "The magnetic order is undecided, since the lowest states are too close to rank with confidence. One of them has opposed spins and no net moment, and the values are for another.", "This is the lowest state found from nine collinear starts. The list's distances and energies, per W, are from rougher runs with fewer k-points, on the structure relaxed from parallel spins. With the two compared states relaxed and with the full k-points, the best other state lies 0.1 meV per W higher. In the rougher runs, an opposed order at +0.1 meV per W has a gap in r²SCAN+U that is 0.12 eV wider than parallel spins'. The list leaves out the state without moments, which lies at +2885."]}}